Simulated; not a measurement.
{"formula": "DyRhZn", "space_group": "Pnma", "property": "optical response and colour of a metal", "method": {"name": "r²SCAN", "program": "our DFT code", "known_error": "In our tests on 21 metals, its reflectance near 633 nm missed the measured one by 4 percentage points in the median, but by 19 to 28 in copper, TiN and AuAl₂, and in an earlier test by 38 in VN."}, "notes": ["The spectrum is that of independent particles, without local fields or spin–orbit coupling. The free electrons' damping isn't calculated, but taken as 0.1 eV. The transitions between bands are smeared by 0.1 eV, and their lifetimes, which would smooth peaks and dips, are left out.", "A reflectance is a flat surface's at normal incidence, and the colour is that of its mirror reflection in daylight. They and ε are means over polarisations. The film is free-standing and has that mean ε, and the sunlight is AM1.5G. The sphere is far smaller than the wavelength, and a value for a range is a mean over photon energy. The dip is the lowest clear local minimum from 390 to 750 nm, and its place is only rough.", "The 4f electrons of Dy are held in the core, so every transition from or to them is missing.", "The lowest plasmon is taken as the first energy at which ε₁ rises through zero with an ε₂ under 2, or under 5 if that zero is sharp. The strongest peak of energy loss can lie far higher. Over 8 eV ε₁ often grazes zero, so the plasmon can be many eV wide, and another zero could have counted. Its energy hasn't been tested against measurement.", "The remaining notes are on the crystal's structure and ground state.", "Dy is calculated as trivalent, with its 4f electrons held in the core, so their moment and levels are left out. Its PAW file is pslibrary's, regenerated with an added f projector that was set by agreement with VASP."], "structure": {"cell": {"a": 6.906, "b": 3.984, "c": 8.044}, "sites": [["Dy", "4c", 0.04, 0.25, 0.1844], ["Rh", "4c", 0.2549, 0.25, 0.8771], ["Zn", "4c", 0.1348, 0.25, 0.5634]], "relaxed_in": "r²SCAN", "starting_structure": "a calculated one from the Materials Project"}, "values": {"unscreened_plasma_energy_of_free_electrons_eV": 4.01, "least_unscreened_plasma_energy_over_polarisations_eV": 3.09, "polarisation_of_plasmon_and_onset": "along b", "lowest_plasmon_eV": 13.57, "interband_onset_eV": null, "reflectance_percent": {"450 nm": 54, "550 nm": 56, "633 nm": 56, "650 nm": 57}, "permittivity_at_633_nm": {"ε1": -1.4, "ε2": 23}, "dip_in_reflectance": {"wavelength_nm": 440, "reflectance_percent": 54}, "interband_ε2": {"0.5 eV": 71, "0.75 eV": 40, "1 eV": 36, "1.25 eV": 28, "1.5 eV": 24, "2 eV": 22, "3 eV": 16, "5 eV": 5.9}, "plasmonic_quality_−ε1/ε2_at_633_nm": 0.06, "colour_CIELAB": {"L*": 79, "a*": 0, "b*": 1, "C*": 1}, "sunlight_absorbed_by_an_opaque_piece_percent": 40, "daylight_through_a_10_nm_film_percent": 22, "width_of_hyperbolic_range_eV": 0.0, "absorption_of_a_small_sphere_in_water_um2_per_um3": {"400 to 700 nm": 14, "700 to 1350 nm": 5.2}, "mean_interband_ε2_from_800_to_2500_nm": 37}, "ground_state": {"method": "r²SCAN", "program": "our DFT code", "energy_above_hull_meV_per_atom": 0, "magnetic_order_without_4f_moments": "none"}, "notes_on_the_results": {"notes": ["The free electrons' plasma energy is 4.01 eV (4.1 along a, 4.6 along b and 3.1 along c). The plasmon is given for light polarised along b, where the crystal conducts best. That polarisation's ε₁ first rises through zero at 1.40 eV, but with an ε₂ of 24 that is too damped to count as a plasmon. The lowest zero that is sharp, or has little loss, is the plasmon at 13.57 eV.", "For light polarised along b, the ε₂ of the transitions between bands is already over 1 at 0.3 eV, the lowest energy that is looked at, so no onset is given. A clear window, in which it stays under 1 just above the plasmon, is looked for only where the plasmon lies under 5 eV.", "At 633 nm, by axis, ε is −3.1 + 25i along a, −2.0 + 26i along b and 0.98 + 17i along c. Depending on the polarisation, it reflects 60% along a, 59% along b and 50% along c, a contrast of 9 points by the unrounded values.", "The absorption of a small sphere of it in water has no strong, clear peak between 0.5 and 5 eV, but rises to 89 μm² per μm³ by 5 eV. The sphere's plasmon needs ε₁ near −3.5 and a small ε₂.", "From 1.86 eV to 2.79 eV, ε₁ is negative for one polarisation and positive for another, and that is the widest of several such stretches. But to count as hyperbolic it has to be larger in size than ε₂ in both, and no such range is 0.05 eV wide. Within that stretch it comes nearest at 2.44 eV, where ε is −4.7 + 18i along a, −5.0 + 20i along b and 2.5 + 17i along c."]}, "run_times": {"this_property": ["Our DFT code, r²SCAN single point with independent-particle optics (12 atoms, 270 k-points, 105 empty bands): 43 min on 4 vCPUs (AMD EPYC)."]}}